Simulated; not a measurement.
{"material": "amorphous SiO₂/largely crystalline HfO₂ with an oxide layer of 75% Tl and 25% Sc", "family": "dipole layers between amorphous silica and largely crystalline hafnia", "design": {"dopant": "Sc", "codopant": "Tl", "share": 75}, "added_cations_1e14_per_cm2": {"Sc": 1.81, "Tl": 5.44}, "method": "Learned potentials made this structure. NEP89 quenched the two films, and PET-MAD relaxed them, and then, with every mass set to 25 u, melted the middle of the stack at 5000 K, held it at 3200 K for 4.5 ps, cooled it to 1400 K in 9 ps and then to 100 K, and relaxed it. r²SCAN at 500 eV (PAW, Γ point, dipole correction) then relaxed it for up to 12 steps, towards 0.12 eV/Å. Atoms tagged 0 stayed where the potentials put them, and those tagged 2 moved as one body. The undoped stacks' and crystalline oxides' values were calculated beforehand in the DFT code, with the same PAW files. A threshold shift is the vacuum step of a blank, which is the same stack with a layer of HfO₂, less this stack's.", "check_against_measurements": "This method missed its check: for six elements, differences between mean shifts were 0.32 V off, where 0.25 was allowed and predicting no change gives 0.44. That supports a large change's direction, and not its size. The other quantities are unchecked. Measured with Sc alone, in other stacks: −0.05 V for a whole film of its oxide, with fixed charge taken out (Adachi et al., ECS Transactions 11(4), 157, 2007). No measured shift was compared for Tl.", "limits": "There is no silicon channel, gate metal or fixed charge, and the layer was put at the interface by hand. The potentials have no explicit long-range electrostatics. PET-MAD's energies favour large dipoles more than r²SCAN's do, so it probably exaggerates differences between layers. The slab's free faces can set its gap. The melt's height is fixed by an assumed volume for each oxide, which the added thickness mostly repeats.", "note": "This is one small glass. Its step scatters from glass to glass by 0.6 to 1.2 V, depending on the layer, so only the mean of many is a prediction. A state's shares are as the DFT code divides it among the atoms, and another division would give other shares.", "zero_of_the_shifts": "The blank only adds HfO₂ to HfO₂, which should shift nothing, yet its vacuum step lies 0.26 ± 0.05 V from that of the stack with no layer, for an unknown cause. So the zero of these shifts is unsure by about that much, and those from the blank were mostly more negative than the measured ones.", "threshold_shift_of_all_cells_V": {"mean": -1.043, "standard_error": 0.072, "cells": 125, "mean_from_the_stack_with_no_layer": -0.776}, "r2SCAN": {"vacuum_step_hafnia_less_silica_eV": -0.389, "slab_gap_eV": 2.974, "highest_filled_state_shares": {"O": 0.89, "Si": 0.0, "Hf": 0.04, "Sc": 0.0, "Tl": 0.06}, "lowest_empty_state_shares": {"O": 0.27, "Si": 0.0, "Hf": 0.03, "Sc": 0.02, "Tl": 0.67}, "threshold_shift_V": -0.782, "largest_force_left_eV_per_angstrom": 0.195, "dopants": {"Sc": {"effective_coordination_number": 4.77, "oxygen_bond_angstrom": 2.05, "share_of_its_oxygens_on_Si": 0.2, "share_of_its_oxygens_on_Hf": 0.9}, "Tl": {"effective_coordination_number": 3.09, "oxygen_bond_angstrom": 2.615, "share_of_its_oxygens_on_Si": 0.29, "share_of_its_oxygens_on_Hf": 0.86}}, "Si_O_Si_bridges": 46, "oxygens_on_one_Si": 4, "O_O_bonds": 0}, "structure_from_the_learned_potentials": {"cell_angstrom": [10.5, 10.5, 29.0], "elements": "O O O O O Si Si O O O O O O O Si O O Si O O O Si Si Si Si O O Si O O O Si O Si O O O O O O O Si O O O Si O Si O O Si Si O O Si O Si O O Si Si O O O Si O Si O O Si O Si Hf Hf Hf Hf Hf O O O O Hf O O Hf O Hf Hf Hf O O O O Hf O Hf O O O O O O O O O O O O O O O Hf Hf O Hf O Hf O O O Hf O Hf O O O O Hf O Hf O Hf Hf Hf O O O O O O O O O Hf Sc O O Tl Sc O Tl Tl Tl Tl Tl O O O", "tags": "11101111001111100001111010001011000001101101100001000001001011000110000121212121212221212211122211122221221121121221221211112211111121221221221111111111111111", "positions_angstrom": [[2.843, 7.866, 13.162], [2.334, 8.068, 10.568], [2.643, 4.675, 9.734], [6.349, 4.383, 5.698], [7.062, 8.961, 9.271], [3.019, 7.176, 11.766], [2.866, 4.206, 11.252], [4.595, 7.12, 11.29], [3.03, 7.819, 6.05], [0.044, 4.913, 8.428], [10.268, 0.293, 9.901], [5.846, 4.693, 13.988], [8.557, 9.762, 11.634], [6.422, 5.261, 11.447], [1.793, 0.742, 13.219], [4.617, 9.996, 6.218], [5.6, 1.878, 5.704], [1.66, 4.864, 8.485], [2.139, 3.711, 7.452], [2.41, 5.615, 11.985], [7.268, 7.613, 11.427], [5.806, 4.186, 12.491], [2.477, 9.115, 9.332], [7.954, 4.515, 5.962], [6.063, 6.665, 10.831], [3.749, 8.804, 8.399], [10.024, 2.492, 7.384], [2.183, 3.877, 5.831], [6.727, 2.657, 9.724], [4.959, 3.397, 7.777], [0.389, 0.409, 12.467], [7.873, 2.81, 10.839], [3.728, 3.622, 5.402], [8.817, 10.15, 6.098], [9.662, 0.844, 5.366], [1.021, 2.878, 5.236], [1.15, 9.013, 8.397], [4.3, 3.862, 11.928], [6.259, 6.518, 9.235], [2.187, 6.271, 7.889], [6.976, 3.076, 12.199], [2.96, 1.403, 10.744], [5.723, 0.973, 8.177], [9.495, 8.329, 9.757], [2.499, 0.187, 9.79], [6.803, 7.678, 8.249], [1.872, 5.429, 5.423], [10.202, 9.527, 8.881], [5.679, 7.827, 7.08], [3.083, 0.674, 12.198], [5.149, 3.364, 6.15], [10.038, 2.383, 5.756], [9.385, 9.998, 7.599], [8.171, 4.303, 7.577], [5.798, 0.552, 6.595], [4.238, 2.045, 10.021], [9.48, 3.697, 8.326], [8.848, 3.365, 5.216], [8.814, 1.731, 11.577], [4.233, 8.568, 6.885], [8.096, 8.674, 10.524], [9.046, 3.481, 9.887], [7.244, 10.468, 6.215], [8.555, 5.945, 5.446], [9.135, 7.288, 6.165], [2.069, 2.743, 11.194], [5.384, 2.331, 8.927], [8.223, 7.359, 7.524], [0.26, 7.228, 6.342], [1.817, 6.752, 6.378], [8.934, 8.699, 5.363], [9.686, 0.426, 11.403], [0.916, 1.346, 23.348], [2.453, 3.332, 18.342], [3.51, 3.097, 22.263], [10.483, 8.424, 19.68], [8.758, 6.596, 22.24], [3.405, 2.918, 20.099], [2.394, 4.845, 21.967], [1.789, 2.05, 14.161], [7.639, 4.847, 21.955], [10.319, 1.227, 19.664], [4.881, 3.101, 23.736], [7.323, 10.091, 23.773], [6.175, 1.345, 23.359], [6.94, 8.092, 18.564], [3.511, 6.598, 22.26], [2.613, 1.124, 15.878], [8.756, 10.096, 22.239], [2.067, 3.094, 23.784], [2.753, 4.677, 16.829], [1.412, 2.264, 16.922], [9.076, 1.201, 18.072], [6.175, 4.846, 23.356], [10.125, 3.096, 23.715], [0.92, 4.844, 23.35], [8.437, 4.638, 18.28], [3.758, 7.497, 17.444], [9.489, 8.57, 17.918], [4.92, 1.353, 21.778], [4.921, 8.347, 21.776], [7.324, 6.596, 23.771], [2.066, 6.597, 23.777], [3.744, 10.306, 20.095], [7.64, 8.346, 21.952], [10.167, 1.35, 21.758], [3.972, 1.829, 17.696], [0.725, 2.919, 19.292], [10.168, 8.35, 21.76], [7.185, 6.769, 16.321], [6.922, 2.498, 16.661], [6.177, 8.344, 23.355], [5.704, 0.912, 16.666], [7.323, 3.098, 23.773], [0.919, 8.347, 23.348], [1.739, 5.097, 19.202], [3.508, 10.1, 22.259], [4.879, 10.1, 23.731], [1.786, 7.759, 19.115], [2.065, 10.097, 23.78], [3.002, 9.312, 18.529], [9.321, 6.652, 20.035], [4.827, 1.572, 19.709], [9.011, 10.01, 20.122], [10.126, 6.598, 23.714], [4.88, 6.598, 23.736], [8.954, 2.984, 20.157], [5.669, 8.106, 16.824], [5.995, 3.207, 19.53], [1.922, 6.351, 17.547], [4.796, 9.801, 17.636], [10.197, 4.772, 19.514], [8.757, 3.097, 22.24], [7.598, 2.832, 18.579], [2.392, 1.349, 21.965], [10.168, 4.845, 21.762], [6.559, 0.829, 18.796], [2.395, 8.35, 21.967], [4.918, 4.851, 21.777], [1.084, 10.205, 19.365], [10.124, 10.102, 23.713], [7.639, 1.346, 21.962], [1.498, 7.159, 15.712], [7.881, 9.828, 18.349], [8.398, 6.665, 17.933], [7.073, 9.892, 16.446], [2.245, 9.872, 16.78], [7.944, 5.915, 14.206], [2.915, 8.41, 15.063], [4.504, 1.071, 15.128], [5.372, 4.614, 16.398], [1.267, 4.813, 14.549], [5.519, 9.965, 13.2], [9.585, 2.158, 15.732], [10.096, 8.735, 15.377], [10.406, 6.012, 17.728], [4.918, 8.43, 15.032], [2.029, 10.136, 14.372]]}, "structure_after_r2SCAN": {"cell_angstrom": [10.5, 10.5, 29.0], "elements": "O O O O O Si Si O O O O O O O Si O O Si O O O Si Si Si Si O O Si O O O Si O Si O O O O O O O Si O O O Si O Si O O Si Si O O Si O Si O O Si Si O O O Si O Si O O Si O Si Hf Hf Hf Hf Hf O O O O Hf O O Hf O Hf Hf Hf O O O O Hf O Hf O O O O O O O O O O O O O O O Hf Hf O Hf O Hf O O O Hf O Hf O O O O Hf O Hf O Hf Hf Hf O O O O O O O O O Hf Sc O O Tl Sc O Tl Tl Tl Tl Tl O O O", "tags": "11101111001111100001111010001011000001101101100001000001001011000110000121212121212221212211122211122221221121121221221211112211111121221221221111111111111111", "positions_angstrom": [[2.878, 7.834, 13.143], [2.363, 7.974, 10.542], [2.616, 4.634, 9.741], [6.349, 4.383, 5.698], [7.051, 8.981, 9.233], [3.042, 7.099, 11.756], [2.89, 4.186, 11.263], [4.623, 7.011, 11.321], [3.03, 7.819, 6.05], [0.044, 4.913, 8.428], [10.279, 0.289, 9.91], [5.834, 4.795, 13.93], [8.495, 9.832, 11.591], [6.547, 5.228, 11.384], [1.737, 0.66, 13.358], [4.617, 9.996, 6.218], [5.6, 1.878, 5.704], [1.66, 4.864, 8.485], [2.139, 3.711, 7.452], [2.417, 5.575, 11.996], [7.244, 7.646, 11.388], [5.869, 4.219, 12.461], [2.479, 9.076, 9.356], [7.954, 4.515, 5.962], [6.096, 6.63, 10.818], [3.749, 8.804, 8.399], [10.024, 2.492, 7.384], [2.183, 3.877, 5.831], [6.725, 2.618, 9.754], [4.959, 3.397, 7.777], [0.395, 0.291, 12.498], [7.889, 2.798, 10.86], [3.728, 3.622, 5.402], [8.817, 10.15, 6.098], [9.662, 0.844, 5.366], [1.021, 2.878, 5.236], [1.15, 9.013, 8.397], [4.374, 3.889, 11.849], [6.252, 6.518, 9.217], [2.187, 6.271, 7.889], [6.989, 3.049, 12.22], [2.979, 1.355, 10.854], [5.723, 0.973, 8.177], [9.476, 8.346, 9.761], [2.516, 0.106, 9.932], [6.803, 7.678, 8.249], [1.872, 5.429, 5.423], [10.202, 9.527, 8.881], [5.679, 7.827, 7.08], [3.057, 0.672, 12.351], [5.149, 3.364, 6.15], [10.038, 2.383, 5.756], [9.385, 9.998, 7.599], [8.171, 4.303, 7.577], [5.798, 0.552, 6.595], [4.234, 1.969, 10.044], [9.48, 3.697, 8.326], [8.848, 3.365, 5.216], [8.915, 1.788, 11.606], [4.233, 8.568, 6.885], [8.069, 8.714, 10.506], [9.034, 3.479, 9.875], [7.244, 10.468, 6.215], [8.555, 5.945, 5.446], [9.135, 7.288, 6.165], [2.112, 2.718, 11.254], [5.373, 2.318, 8.951], [8.223, 7.359, 7.524], [0.26, 7.228, 6.342], [1.817, 6.752, 6.378], [8.934, 8.699, 5.363], [9.702, 0.428, 11.42], [0.574, 1.428, 23.803], [2.145, 3.403, 18.688], [3.168, 3.179, 22.718], [10.093, 8.512, 20.147], [8.417, 6.678, 22.695], [3.008, 2.983, 20.513], [2.052, 4.927, 22.423], [1.616, 1.956, 14.308], [7.297, 4.929, 22.411], [9.958, 1.332, 20.119], [4.539, 3.183, 24.192], [6.981, 10.173, 24.228], [5.833, 1.427, 23.815], [6.548, 8.183, 19.029], [3.169, 6.68, 22.716], [2.323, 1.122, 16.129], [8.415, 10.178, 22.694], [1.726, 3.176, 24.24], [2.558, 4.827, 17.316], [1.248, 2.504, 17.003], [8.692, 1.254, 18.528], [5.834, 4.928, 23.812], [9.783, 3.178, 24.17], [0.578, 4.926, 23.805], [8.093, 4.714, 18.733], [3.436, 7.555, 18.123], [9.1, 8.637, 18.377], [4.578, 1.435, 22.233], [4.579, 8.429, 22.232], [6.982, 6.679, 24.226], [1.724, 6.679, 24.232], [3.388, 10.372, 20.504], [7.298, 8.428, 22.408], [9.826, 1.432, 22.214], [3.659, 1.924, 18.13], [0.324, 2.949, 19.416], [9.826, 8.432, 22.215], [6.68, 6.721, 16.863], [6.634, 2.575, 17.107], [5.835, 8.426, 23.81], [5.349, 1.009, 17.14], [6.982, 3.18, 24.228], [0.578, 8.43, 23.803], [1.388, 5.153, 19.619], [3.167, 10.182, 22.715], [4.538, 10.182, 24.187], [1.359, 7.874, 19.514], [1.723, 10.179, 24.236], [2.566, 9.446, 18.936], [8.984, 6.725, 20.459], [4.455, 1.661, 20.178], [8.646, 10.105, 20.573], [9.784, 6.68, 24.17], [4.538, 6.68, 24.192], [8.65, 3.065, 20.599], [5.233, 8.136, 17.378], [5.671, 3.264, 20.037], [1.609, 6.45, 17.979], [4.326, 9.902, 17.943], [9.881, 4.852, 19.912], [8.415, 3.179, 22.695], [7.253, 2.917, 19.053], [2.05, 1.431, 22.42], [9.826, 4.927, 22.217], [6.152, 0.885, 19.226], [2.053, 8.432, 22.422], [4.576, 4.933, 22.232], [0.71, 10.31, 19.823], [9.782, 10.184, 24.169], [7.297, 1.428, 22.417], [1.323, 7.23, 16.083], [7.505, 9.902, 18.808], [8.033, 6.718, 18.357], [6.702, 9.983, 16.906], [1.721, 10.048, 17.196], [7.178, 6.81, 14.454], [2.693, 8.213, 15.038], [4.252, 1.131, 15.509], [5.084, 4.564, 16.291], [0.901, 4.378, 15.254], [5.35, 10.028, 13.744], [8.925, 1.861, 16.108], [10.071, 8.966, 16.017], [10.076, 6.084, 18.112], [4.61, 8.279, 15.466], [1.984, 10.059, 14.539]]}, "run_times": ["melt and quench of 2 cells with the learned potential PET-MAD, 64 runs (158 atoms): 2,250 to 5,019 s each on 4 vCPUs (AMD EPYC, Intel Xeon).", "r²SCAN relaxation, 125 runs (158 atoms): 89 to 966 s each on 16 vCPUs (AMD EPYC, Intel Xeon).", "HSE06 single point, 4 runs (158 atoms): 521 to 695 s each on 16 vCPUs (AMD EPYC, Intel Xeon)."]}